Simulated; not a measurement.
{"formula": "Rh3Ga4", "space_group": "R-3m", "property": "optical response and colour of a metal", "method": {"name": "r²SCAN", "program": "dft", "known_error": "In our tests on 21 metals, its reflectance near 633 nm missed the measured one by 4 percentage points in the median, but by 19 to 28 in copper, TiN and AuAl₂, and in an earlier test by 38 in VN."}, "notes": ["The spectrum is that of independent particles, without local fields or spin–orbit coupling. The free electrons' damping isn't calculated, but taken as 0.1 eV. The transitions between bands are smeared by 0.1 eV, and their lifetimes, which would smooth peaks and dips, are left out.", "A reflectance is a flat surface's at normal incidence, and the colour is that of its mirror reflection in daylight. They and ε are means over polarisations. The film is free-standing and has that mean ε, and the sunlight is AM1.5G. The sphere is far smaller than the wavelength, and a value for a range is a mean over photon energy.", "The lowest plasmon is taken as the first energy at which ε₁ rises through zero with an ε₂ under 2, or under 5 if that zero is sharp. The strongest peak of energy loss can lie far higher. Over 8 eV ε₁ often grazes zero, so the plasmon can be many eV wide, and another zero could have counted. Its energy hasn't been tested against measurement."], "values": {"unscreened_plasma_energy_of_free_electrons_eV": 5.33, "least_unscreened_plasma_energy_over_polarisations_eV": 4.21, "polarisation_of_plasmon_and_onset": "across c", "lowest_plasmon_eV": 18.95, "interband_onset_eV": null, "reflectance_percent": {"450 nm": 43, "550 nm": 56, "633 nm": 58, "650 nm": 58}, "permittivity_at_633_nm": {"ε1": -4.4, "ε2": 20}, "interband_ε2": {"0.5 eV": 45, "0.75 eV": 31, "1 eV": 19, "1.25 eV": 13, "1.5 eV": 19, "2 eV": 19, "3 eV": 9.0, "5 eV": 7.5}, "plasmonic_quality_−ε1/ε2_at_633_nm": 0.22, "colour_CIELAB": {"L*": 79, "a*": -3, "b*": 12, "C*": 12}, "sunlight_absorbed_by_an_opaque_piece_percent": 41, "daylight_through_a_10_nm_film_percent": 28, "width_of_hyperbolic_range_eV": 0.0, "absorption_of_a_small_sphere_in_water_um2_per_um3": {"400 to 700 nm": 21, "700 to 1350 nm": 6.7}, "mean_interband_ε2_from_800_to_2500_nm": 23}, "structure": {"cell": {"a": 4.203, "c": 20.322}, "sites": [["Rh", "3a", 0, 0, 0], ["Rh", "6c", 0, 0, 0.253], ["Ga", "6c", 0, 0, 0.1298], ["Ga", "6c", 0, 0, 0.382]], "relaxed_in": "r²SCAN", "starting_structure": "a calculated one from the Alexandria database"}, "ground_state": {"method": "r²SCAN", "program": "dft", "energy_above_hull_meV_per_atom": 33, "magnetic_order": "none"}, "notes_on_the_results": {"notes": ["The free electrons' plasma energy is 5.33 eV (5.8 across c and 4.2 along c). The plasmon is given for light polarised across c, where the crystal conducts best. That polarisation's ε₁ first rises through zero at 1.44 eV, but with an ε₂ of 15 that is too damped to count as a plasmon. The lowest zero that is sharp, or has little loss, is the plasmon at 18.95 eV.", "Up to 8 eV, the mean ε₂ of the transitions between bands has local peaks of 23 at 1.7 eV and 10 at 6.0 eV. For light polarised across c, the ε₂ of the transitions between bands is already over 1 at 0.3 eV, the lowest energy that is looked at, so no onset is given. A clear window, in which it stays under 1 just above the plasmon, is looked for only where the plasmon lies under 5 eV.", "At 633 nm, depending on the polarisation, it reflects 57% across c and 61% along c, a contrast of 5 points by the unrounded values.", "The absorption of a small sphere of it in water has no strong, clear peak between 0.5 and 5 eV, but rises to 48 μm² per μm³ by 5 eV. The sphere's plasmon needs ε₁ near −3.5 and a small ε₂.", "From 2.79 eV to 3.25 eV, ε₁ is negative for one polarisation and positive for another, and that is the widest of several such stretches. But to count as hyperbolic it has to be larger in size than ε₂ in both, and no such range is 0.05 eV wide. Within that stretch it comes nearest at 3.08 eV, where ε is 1.6 + 9.6i across c and −0.97 + 8.3i along c."]}, "run_times": {"this_property": ["r²SCAN single point with independent-particle optics (7 atoms, 700 k-points, 175-point k-mesh for the optics, 101 bands, k·p interpolation between the k-points): 65 s on 4 vCPUs (AMD EPYC)."]}}